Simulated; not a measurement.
{"property": "core-level binding energies and their shifts (XPS)", "surface": "bare anatase TiO₂(101)", "species": "SiH2I2 (diiodosilane), after a reaction on the surface. It is split into H2ISi (bonded to the surface's O and Ti) and I (bonded to the surface's Ti). Within the adsorbate 1 I–Si bond opened.", "structure_from": "r²SCAN+rVV10 in our DFT code relaxed it, after a search with a learned potential. That search was for the whole adsorbate and met this product on the way, so other products may lie lower, and the barrier to it wasn't calculated. In that functional it lies at -1.65 eV from the clean slab and the free adsorbate.", "series": ["Core levels of the products of the adsorption of the disubstituted silanes, SiH2X2, on bare anatase TiO₂(101), changing the group X", "Core levels of the products of the adsorption of SiH2I2 on bare oxides, changing the oxide"], "slab": "The slab was cut from the bulk crystal, with 4 corrugated layers, of which the lowest is held. Its back is bare and relaxed. Here its cell has 96 O, 48 Ti, Si, 2 H and 2 I in all, on 1.16 nm², which makes 0.86 of the added species per nm².", "definition": "A binding energy is the energy that takes one electron out of that atom's core shell, with the other electrons relaxed and the nuclei held, as in the main line of an X-ray photoelectron spectrum (XPS). It counts from the clean face's vacuum level, with the substrate's own lines held where they are on the clean face, as spectra are aligned in practice. A measured spectrum counts from the sample's Fermi level, and so lies several eV lower, so it's the distances between the lines here, the substrate's included, that compare with one. A shift is this line less the other, so that a positive one is a higher binding energy. Its initial-state part is the change in the depth of the shell's Kohn–Sham level without a hole, and its final-state part is the rest, which is negative where the hole is better screened. Satellites, multiplets and vibrations are left out.", "method": "Plane-wave PAW DFT in VASP 6.6.1, in r²SCAN, HSE06 and PBEsol, all on that one structure, with a cutoff of 450 eV, real-space projectors, Gaussian smearing of 0.05 eV, the Γ point, and the Coulomb kernel cut off across the vacuum. The PAW files are O, Ti_sv, Si_GW, H and I. Each energy is the difference of two self-consistent total energies, with and without the hole (ΔSCF). The hole is spherical and has no spin, and the rest of the core is frozen. The runs have no spin. The electron leaves the slab. Our own classical correction turns the thin slab, with a hole in every cell, into a thick solid with one hole. It treats the hole as a charge in a layered dielectric (after Komsa and Pasquarello, Phys. Rev. Lett. 110, 095505, 2013), whose permittivity is the slab's own answer to a field in r²SCAN. With a hole the bands' fillings are held, with few or no empty bands, so VASP's warnings of too few bands and of their order are expected. The energy is minimised until a step gains under 3 meV, or for at most 16 steps (twice, if those still gain over 30), in PBEsol from the ground state's orbitals, and then in each other functional from the last one's. That aims at the state which grows out of the ground state, though where the hole pulls an empty level down, electrons can drift into it. Charges are Bader's, from critic2, and count the hole's own. They're only a rough guide to a shift, since a hole makes its atom's basin swell, and the border between two atoms of one element moves easily. So a species' gain of Bader electrons overstates what the hole draws from the slab, most of all where its atom is bonded to the surface. A bond here is a distance within about 0.4 Å of the sum of two covalent radii. For H that is 0.3 Å, so a line's fragment may be named without an H that bridges to the surface.", "scale": "The calculation gives only differences, so each functional is made to match one measured line of each element, which no shift depends on: Si 2p3/2 at 107.1 eV in SiH4 gas (our estimate from the 107.3 eV that Ozaki et al., 2016 give for Si 2p, which we take for the doublet's centre); I 3d5/2 at 627.56 eV in HI gas (as given by Beach, 1985); Ti 2p3/2 at 453.8 eV from the Fermi level in titanium (as given by the X-Ray Data Booklet), with HSE06 made to match r²SCAN on TiCl4 gas instead; O 1s at 539.9 eV in H2O gas (as given by Ozaki et al., 2016). ", "known_errors": "Our lab check was on OH, water and small molecules on oxides, half of them on TiO₂. r²SCAN missed 14 measured shifts between two lines of one element in one sample by 0.30 eV on average, or 11% of their mean size (HSE06 by 0.31 eV and PBEsol by 0.29 eV), and by 1.1 at most, and had the right sign in 14 of the 14 of 0.2 eV or more. It missed 4 distances between lines of unlike elements by 0.34 eV on average, or 0.16% (HSE06 by 0.26 eV and PBEsol by 0.53 eV), and by 0.5 at most. That met our own marks. It had no case like this one, with such a species on this sort of substrate, so these values' errors may be larger. A transition metal's own line in a compound is less sure: r²SCAN missed 6 measured shifts of Ti, Cr, Fe and Co between gases by 0.45 eV on average, or 18% (HSE06 by 0.30 eV). The scale of Ti is set in a metallic crystal, and carries over to other materials less well. On such scales r²SCAN's binding energies of gases were off from measurements by -0.1 to +0.1 eV for Sn, -1.2 to -0.3 eV for Ti, -1.1 to -0.3 eV for Cr, +0.3 to +0.4 eV for Fe and +0.2 to +0.9 eV for Co (at most 0.3%), and no other element was tested. A distance between such a line and another element's has that error too, and shifts between like compounds should be surer. On the molecules by which we chose the PAW files, r²SCAN's shifts differed on average from those of all-electron PySCF, whose whole core relaxes, by 0.18 eV for Si (7%; 6 molecules; 0.11 eV in the final-state part alone), 0.05 eV for I (1%; 3 molecules; 0.32 eV in the final-state part alone), 0.09 eV for Ti (3%; 3 molecules; 0.10 eV in the final-state part alone) and 0.03 eV for O (2%; 8 molecules; 0.05 eV in the final-state part alone). In tests on a few insulators and semiconductors, a line moved by 0.03 eV on average and 0.16 at most with the holes twice as far apart, at the same coverage (21 holes, in PBEsol); by 0.03 eV on average and 0.10 at most with a thicker slab (9 holes, in PBEsol); by 0.01 eV on average and 0.08 at most with a finer k-mesh (15 holes, in PBEsol); by 0.03 eV on average and 0.13 at most with a cutoff of 600 eV and exact projectors (9 holes, in r²SCAN). Between our thin slabs of one compound, the distance of the substrate's own lines from each other varies by up to about 0.4 eV (0.7 in SrTiO₃). No shift of a surface species from a free molecule was checked against measurements, and such a one also has the error of the face's vacuum level. The lines are for this coverage, and include the field of the species in the other cells. In three PBEsol tests outside metals, a quarter of the coverage moved a line by 0.14 to 0.37 eV, or 14 to 27% of the species' change to the vacuum level. A line also depends on its structure: bonds 0.02 Å shorter moved one molecule's Hf 4f by 0.22 eV.", "substrate": {"about": "Its own lines are of a hole on one atom near the clean slab's middle, which is only 6 Å under its outermost atoms, moved by their initial-state shifts to the mean of that element's atoms there.", "binding_energy_eV": {"Ti 2p3/2": {"r²SCAN": 463.4, "HSE06": 463.7, "PBEsol": 462.98}, "O 1s": {"r²SCAN": 535.58, "HSE06": 535.64, "PBEsol": 535.67}}, "electronic_permittivity_in_the_slab's_middle_in_r²SCAN": 5.4, "change_of_the_vacuum_level_from_the_clean_face's_in_r²SCAN_eV": 0.18}, "lines": [{"line": "Si 2p3/2", "atom": "Si1", "which_is": "Si in H2ISi, bonded to 2 H and I, and to O of the surface", "atoms_like_it_with_itself": 1, "bond_lengths_ang": {"H": [1.47, 1.49], "I": [2.48], "surface O": [1.63]}, "height_over_the_clean_face's_outermost_heavy_atom_ang": 1.5, "binding_energy_eV": {"r²SCAN": 107.04, "HSE06": 107.14, "PBEsol": 106.91}, "shifts": [{"from": "free SiH2I2's Si bonded to 2 H and 2 I", "eV": {"r²SCAN": -0.98, "HSE06": -0.93, "PBEsol": -1.06}, "initial-state_part_in_r²SCAN_eV": 0.03, "final-state_part_in_r²SCAN_eV": -1.01}], "in_r²SCAN": {"bader_charge_without_and_with_the_hole_e": [2.67, 1.89], "species'_gain_of_bader_electrons_with_the_hole": 0.31, "correction_for_the_hole's_images_already_included_eV": 3.46}}, {"line": "I 3d5/2", "atom": "I2", "which_is": "I, bonded to Ti of the surface", "atoms_like_it_with_itself": 1, "bond_lengths_ang": {"surface Ti": [2.7]}, "height_over_the_clean_face's_outermost_heavy_atom_ang": 1.9, "binding_energy_eV": {"r²SCAN": 623.88, "HSE06": 623.93, "PBEsol": 623.97}, "shifts": [{"from": "free SiH2I2's I bonded to Si", "eV": {"r²SCAN": -2.76, "HSE06": -2.72, "PBEsol": -2.68}, "initial-state_part_in_r²SCAN_eV": -1.02, "final-state_part_in_r²SCAN_eV": -1.74}], "in_r²SCAN": {"bader_charge_without_and_with_the_hole_e": [-0.47, 0.13], "species'_gain_of_bader_electrons_with_the_hole": 0.36, "correction_for_the_hole's_images_already_included_eV": 3.41}}, {"line": "I 3d5/2", "atom": "I3", "which_is": "I in H2ISi, bonded to Si, and to Ti of the surface", "atoms_like_it_with_itself": 1, "bond_lengths_ang": {"Si": [2.48], "surface Ti": [3.22]}, "height_over_the_clean_face's_outermost_heavy_atom_ang": 2.2, "binding_energy_eV": {"r²SCAN": 625.63, "HSE06": 625.67, "PBEsol": 625.61}, "shifts": [{"from": "free SiH2I2's I bonded to Si", "eV": {"r²SCAN": -1.01, "HSE06": -0.97, "PBEsol": -1.04}, "initial-state_part_in_r²SCAN_eV": 0.27, "final-state_part_in_r²SCAN_eV": -1.28}], "in_r²SCAN": {"bader_charge_without_and_with_the_hole_e": [-0.54, 0.13], "species'_gain_of_bader_electrons_with_the_hole": 0.19, "correction_for_the_hole's_images_already_included_eV": 3.51}}, {"line": "Ti 2p3/2", "atom": "Ti4", "which_is": "surface Ti bonded to 5 O, and to I of the species", "atoms_like_it_with_itself": 1, "bond_lengths_ang": {"O": [1.81, 1.82, 1.96, 1.97, 2.06], "species I": [3.22]}, "height_over_the_clean_face's_outermost_heavy_atom_ang": -0.8, "doubt": "Its energy was slow to settle, probably as electrons drifted into a level that the hole pulls down. So every functional's value may include some or all of that transfer, and a measured line may be split, or lie higher. ", "binding_energy_eV": {"r²SCAN": 463.16, "HSE06": 463.4, "PBEsol": 462.78}, "shifts": [{"from": "the substrate's own line", "eV": {"r²SCAN": -0.24, "HSE06": -0.29, "PBEsol": -0.2}, "initial-state_part_in_r²SCAN_eV": -0.33, "final-state_part_in_r²SCAN_eV": 0.09}], "in_r²SCAN": {"bader_charge_without_and_with_the_hole_e": [2.26, 2.04], "correction_for_the_hole's_images_already_included_eV": 3.18}}, {"line": "Ti 2p3/2", "atom": "Ti5", "which_is": "surface Ti bonded to 5 O, and to I of the species", "atoms_like_it_with_itself": 1, "bond_lengths_ang": {"O": [1.91, 1.96, 1.96, 1.98, 2.12], "species I": [2.7]}, "height_over_the_clean_face's_outermost_heavy_atom_ang": -0.6, "binding_energy_eV": {"r²SCAN": 463.2, "HSE06": 463.42, "PBEsol": 462.79}, "shifts": [{"from": "the substrate's own line", "eV": {"r²SCAN": -0.2, "HSE06": -0.28, "PBEsol": -0.2}, "initial-state_part_in_r²SCAN_eV": 0.07, "final-state_part_in_r²SCAN_eV": -0.27}], "in_r²SCAN": {"bader_charge_without_and_with_the_hole_e": [2.23, 1.97], "correction_for_the_hole's_images_already_included_eV": 3.29}}, {"line": "O 1s", "atom": "O6", "which_is": "surface O bonded to 2 Ti, and to Si of the species", "atoms_like_it_with_itself": 1, "bond_lengths_ang": {"Ti": [2.03, 2.12], "species Si": [1.63]}, "height_over_the_clean_face's_outermost_heavy_atom_ang": 0.2, "binding_energy_eV": {"r²SCAN": 536.64, "HSE06": 536.68, "PBEsol": 536.65}, "shifts": [{"from": "the substrate's own line", "eV": {"r²SCAN": 1.06, "HSE06": 1.04, "PBEsol": 0.99}, "initial-state_part_in_r²SCAN_eV": 0.27, "final-state_part_in_r²SCAN_eV": 0.79}], "in_r²SCAN": {"bader_charge_without_and_with_the_hole_e": [-1.47, -0.89], "correction_for_the_hole's_images_already_included_eV": 3.3}}], "agreement_of_the_functionals": {"shifts_whose_sign_they_agree_on": 6, "shifts_whose_sign_they_disagree_on": 0, "their_mean_span": "0.09 eV, or 8% of the shifts' mean size"}, "clean_face's_top_atoms'_binding_energies_in_r²SCAN_eV": ["O bonded to 2 Ti, 0.0 Å deep: 535.58", "Ti bonded to 5 O, 0.9 Å deep: 463.26", "O bonded to 3 Ti, 0.6 Å deep: 535.92", "Ti bonded to 6 O, 1.4 Å deep: 463.46", "O bonded to 3 Ti, 1.4 Å deep: 535.66", "O bonded to 3 Ti, 2.4 Å deep: 536.18"], "structure": {"about": "In Å, with z along the outward normal. The atoms with lines are numbered, and the rest of the species and the slab's nearest atoms follow.", "cell_ang": [[11.325, 0.0, 0.0], [0.0, 10.247, 0.0], [0.0, 0.0, 26.0]], "atoms": ["Si1 0.00 0.00 0.00", "I2 0.52 -3.64 0.40", "I3 2.04 1.25 0.63", "Ti4 2.32 2.50 -2.33", "Ti5 0.44 -2.79 -2.15", "O6 0.31 -0.82 -1.38", "H -0.37 -0.83 1.15", "H -1.04 1.04 -0.26", "O 2.33 3.43 -3.88", "O 2.34 4.14 -1.54", "O 0.44 -4.52 -2.95", "O -1.49 -3.12 -2.24", "O 2.37 -3.10 -2.27", "O 0.43 2.02 -2.27", "O 4.22 1.99 -2.19", "O 0.46 -1.63 -3.76", "Ti 0.45 0.19 -3.14", "O 2.32 0.53 -2.96", "Ti -1.46 -7.75 -2.40", "O -1.46 0.56 -3.02", "Ti 2.37 5.27 -2.98", "Ti -1.48 -4.97 -2.98", "Ti 4.21 0.15 -2.95", "O -3.34 -8.27 -2.17", "O -3.29 -1.02 -1.54", "O -1.45 -6.13 -1.56"]}, "run_times": ["the ground state of a slab in VASP, in PBEsol and then r²SCAN and then HSE06, with its answer to a field (149 atoms): 5,489 s on 16 vCPUs (AMD EPYC).", "a core hole of a slab in VASP, in PBEsol and then r²SCAN and then HSE06, 6 runs (149 atoms): 2,473 to 4,915 s each on 16 vCPUs (AMD EPYC, Intel Xeon)."]}